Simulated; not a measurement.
{"formula": "La2Mg16Al", "space_group": "R3m", "property": "Bader charges", "method": {"name": "r²SCAN, with Bader's analysis of the density", "program": "our DFT code", "known_error": "In our tests on over 100 crystals, our DFT code's and VASP's mean charges of an element differed by 0.01 e in the median, and by about 0.3 e at most, in perchlorates, where our DFT code's match a calculation with all the electrons."}, "notes": ["A Bader charge is not an oxidation state: in a salt it's usually smaller, and in an alloy it also counts how the atoms share the space.", "Our own script averages the atoms' charges, and gives any maximum of the density on a bond between two like atoms of a non-metal or metalloid to those atoms.", "Electrons between the atoms, as in an electride, count as an atom's unless the density has a maximum there."], "caution": "Some of these results are doubtful; see the notes after them.", "structure": {"cell": {"a": 10.263, "c": 15.171}, "sites": [["La", "3a", 0, 0, 0], ["La", "3a", 0, 0, 0.346], ["Mg", "3a", 0, 0, 0.5845], ["Mg", "9b", 0.1642, 0.8358, 0.161], ["Mg", "9b", 0.1678, 0.8322, 0.5077], ["Mg", "9b", 0.1684, 0.8316, 0.8545], ["Mg", "18c", 0.0351, 0.3684, 0.3413], ["Al", "3a", 0, 0, 0.7769]], "relaxed_in": "r²SCAN", "starting_structure": "a calculated one from the Alexandria database"}, "values": {"mean_charges_e": {"La": 1.13, "Mg": null, "Al": -2.3}, "mean_basin_volumes_Å3": {"La": 30.5, "Mg": 14.5, "Al": 44.2}, "electrons_outside_the_atoms_per_formula_unit": null}, "ground_state": {"method": "r²SCAN", "program": "our DFT code", "energy_above_hull_meV_per_atom": 19, "magnetic_order": "none"}, "notes_on_the_results": {"notes": ["The density has maxima away from the nuclei, whose 12.82 electrons per formula unit belong to no atom.", "Some are so faint that a small change of the density could remove them. Mg has +0.80 e with them and about +0.62 without, so its charge is not settled.", "The basins leave out 27% of the cell, where the density is under 0.001 electrons per bohr³ or belongs to no atom."]}, "run_times": {"this_property": ["Our DFT code, r²SCAN single point with Bader charges (19 atoms, 200 k-points): 40 s on 16 vCPUs (AMD EPYC)."]}}